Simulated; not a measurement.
{"material": "amorphous Sr₀.₈La₀.₂O₀.₈N₀.₂ on monolayer MoS₂", "family": "amorphous insulators on monolayer channels", "design": {"channel": "MoS2", "host": "Sr", "guest": "La", "share": 0.2, "nitrogen": 0.2}, "what": "one periodic stack of partly crystallised Sr₀.₈La₀.₂O₀.₈N₀.₂ and monolayer MoS₂, with two interfaces", "formula": "La11Mo12Sr44H8N11O48S24", "method": "A stack is periodic, with one perfect trigonal prismatic sheet of 12 formula units between the two faces of a film of the insulator. The film was melted and quenched alone by the learned potential PET-MAD, with every mass set to 25 u, and four hydrogens on each face, which extra anions balance (two H₂O in an oxide). Restraints kept it within 21 Å, the anions apart, and each hydrogen on an anion near its face. That potential, with D3's dispersion, laid the sheet on the film and set the stack's height. Then r²SCAN+rVV10 relaxed its atoms for up to about eight steps at Γ, and r²SCAN at one other k-point lined up the sheet and the film's middle by the potentials at their atoms. The insulator's edges are medians over 6 cells of the glass alone, which PET-MAD quenched and r²SCAN relaxed. They are from PBE0 with 1/ε∞ of exact exchange, in one snapshot of PET-MAD's zero-point and 300 K vibrations. The sheet is cut from the 2H crystal, as r²SCAN+rVV10 relaxes that. Its edges are the free sheet's in HSE06, each moved as spin–orbit coupling moves r²SCAN's. The code is our DFT code, but for the crystal, the spin–orbit shifts and the glass's ε∞, which are VASP's.", "check_against_measurements": {"summary": "This method failed its check, against 20 barriers for holes by photoemission on MoS₂ and WS₂ of one or more layers. A change of insulator was 1.31 eV off (root mean square), where 0.5 was allowed and predicting no change gives 1.28. The values were 1.0 eV off, and the worst, one each of TiO₂ and ZnO, 2.5 eV. Three changes of channel on silica were 0.95 eV off, against 0.57. Six conduction edges by internal photoemission were from 0.4 eV too low to 1.4 eV too high. These figures are from before hydrogen was tethered to the anions in the melt. The channel's gap, which the barrier for electrons subtracts, is unchecked, as are the density, the permittivity and the bonds.", "properties": {}}, "caveats": ["The barriers rest on the dipoles of the film's faces, which the potential and the assumed amount of hydrogen set, and the standard errors leave that out. The potential feels no long-range field, and nothing keeps a film unpolarised. So a stack's barriers are for the film's middle, between faces whose own can differ by 2 eV. An insulator that is grown on a sheet may meet it quite differently, and its screening of the sheet's gap isn't included.", "A stack has a gap if r²SCAN gives it over 0.3 eV at its one k-point. The others are averaged in, and the mean is unsound if they are the majority.", "By our own rule, a cell is partly crystallised if its cations' strongest Bragg peak is over half a perfect crystal's. Glassy ones have 0.15 to 0.4 of it, and some lie between.", "The hybrid's gaps of these glasses can miss those of real films by about 2 eV either way. Silica's is 9.9 eV against a measured 8.9 (Afanas'ev and Stesmans, 2000).", "The quick quench leaves defects in some films, such as molecules of water, or silicon with under four anions."], "caution": "Some of these results are doubtful; see the notes after them.", "this_stack": {"electron_barrier_ev": null, "hole_barrier_ev": null, "r2scan_gap_at_one_k_point_ev": 0.02}, "mean_of_all_stacks": {"electron_barrier_ev": null, "hole_barrier_ev": null, "percent_with_a_gap": 0.0}, "partly_crystallised": true, "strongest_bragg_peak_of_the_cations": 0.917, "closest_pair_across_without_hydrogen": {"atoms": "S–O", "angstrom": 2.8}, "hydrogens_on_no_anion": 0, "oxygens_with_two_or_more_hydrogens": 0, "quench_ps": 15.3, "structure_from_learned_potential": {"lattice_angstrom": [[11.0, 0.0, 0.0], [-5.5, 9.526, 0.0], [0.0, 0.0, 27.724]], "sites_fractional": [["Mo", 0.1365, 0.6491, 0.0586], ["S", 0.8016, 0.3128, 0.0018], ["S", 0.8001, 0.3145, 0.1134], ["Mo", 0.3044, 0.9816, 0.0591], ["S", 0.9686, 0.6497, 0.0035], ["S", 0.9679, 0.6451, 0.1148], ["Mo", 0.1342, 0.1455, 0.0593], ["S", 0.8011, 0.8141, 0.0041], ["S", 0.8003, 0.8121, 0.1165], ["Mo", 0.3037, 0.4816, 0.0578], ["S", 0.9658, 0.1418, 0.0046], ["S", 0.9687, 0.1473, 0.1157], ["Mo", 0.4687, 0.8141, 0.0586], ["S", 0.1352, 0.4807, 0.0024], ["S", 0.1383, 0.4831, 0.1137], ["Mo", 0.4685, 0.3124, 0.0575], ["S", 0.1358, 0.9793, 0.0038], ["S", 0.1374, 0.9811, 0.1158], ["Mo", 0.635, 0.6477, 0.0592], ["S", 0.2994, 0.312, 0.0016], ["S", 0.3017, 0.3138, 0.1129], ["Mo", 0.7997, 0.9781, 0.0605], ["S", 0.4706, 0.6482, 0.0024], ["S", 0.468, 0.6473, 0.1148], ["Mo", 0.634, 0.1467, 0.0583], ["S", 0.302, 0.8153, 0.0023], ["S", 0.3026, 0.8146, 0.1148], ["Mo", 0.8013, 0.48, 0.0579], ["S", 0.4685, 0.1457, 0.0017], ["S", 0.4695, 0.1487, 0.1146], ["Mo", 0.9673, 0.814, 0.0601], ["S", 0.6358, 0.4819, 0.0017], ["S", 0.6343, 0.4785, 0.1136], ["Mo", 0.9677, 0.3127, 0.0585], ["S", 0.637, 0.9805, 0.0027], ["S", 0.6325, 0.9814, 0.1152], ["O", 0.5898, 0.4881, 0.866], ["Sr", 0.8626, 0.2893, 0.3045], ["La", 0.8123, 0.1031, 0.625], ["Sr", 0.7902, 0.4336, 0.8461], ["O", 0.0145, 0.2021, 0.4808], ["O", 0.3091, 0.1841, 0.5298], ["O", 0.6247, 0.3366, 0.7654], ["La", 0.0943, 0.0847, 0.8906], ["O", 0.0408, 0.2104, 0.2595], ["O", 0.5594, 0.9672, 0.7653], ["O", 0.68, 0.7073, 0.5433], ["Sr", 0.1862, 0.4519, 0.4435], ["Sr", 0.5882, 0.3284, 0.2427], ["N", 0.2437, 0.9721, 0.8545], ["O", 0.039, 0.8966, 0.2554], ["Sr", 0.438, 0.9297, 0.8415], ["Sr", 0.8666, 0.969, 0.2894], ["N", 0.3097, 0.8613, 0.5283], ["Sr", 0.5502, 0.9876, 0.2453], ["O", 0.3536, 0.7093, 0.4257], ["Sr", 0.8348, 0.9462, 0.5147], ["O", 0.9383, 0.327, 0.8158], ["O", 0.0273, 0.5202, 0.2666], ["N", 0.3806, 0.6913, 0.8839], ["N", 0.3723, 0.1879, 0.3011], ["Sr", 0.8115, 0.7693, 0.6249], ["O", 0.6865, 0.0414, 0.5457], ["Sr", 0.4463, 0.4027, 0.7104], ["O", 0.0208, 0.869, 0.4806], ["Sr", 0.5215, 0.6278, 0.4735], ["Sr", 0.4568, 0.7406, 0.7141], ["Sr", 0.1949, 0.9487, 0.3277], ["Sr", 0.8186, 0.294, 0.736], ["Sr", 0.0878, 0.9144, 0.7815], ["Sr", 0.4792, 0.1068, 0.7144], ["O", 0.3757, 0.8669, 0.3121], ["O", 0.9814, 0.2067, 0.9068], ["La", 0.1589, 0.2748, 0.5552], ["O", 0.6779, 0.3669, 0.5412], ["O", 0.3481, 0.0331, 0.4172], ["O", 0.6346, 0.6919, 0.7698], ["Sr", 0.7855, 0.5936, 0.7347], ["N", 0.954, 0.1598, 0.7003], ["Sr", 0.5426, 0.4736, 0.3619], ["Sr", 0.4702, 0.9271, 0.6019], ["O", 0.3523, 0.3643, 0.423], ["O", 0.0218, 0.0405, 0.3676], ["O", 0.3018, 0.0095, 0.6402], ["Sr", 0.4839, 0.2683, 0.5995], ["O", 0.3002, 0.4935, 0.7437], ["La", 0.0759, 0.7603, 0.8955], ["N", 0.005, 0.04, 0.5933], ["O", 0.9839, 0.5248, 0.9001], ["O", 0.6545, 0.1917, 0.6522], ["O", 0.9569, 0.5144, 0.6968], ["O", 0.9477, 0.8564, 0.91], ["O", 0.6969, 0.045, 0.3301], ["N", 0.6633, 0.8736, 0.6589], ["Sr", 0.5272, 0.9621, 0.4735], ["Sr", 0.1358, 0.4379, 0.6703], ["Sr", 0.8593, 0.1217, 0.405], ["O", 0.6941, 0.8772, 0.4374], ["N", 0.0506, 0.7073, 0.37], ["Sr", 0.2007, 0.2938, 0.3309], ["O", 0.6911, 0.5476, 0.4385], ["La", 0.163, 0.9406, 0.5547], ["Sr", 0.1079, 0.2563, 0.7763], ["O", 0.7303, 0.584, 0.2247], ["Sr", 0.5165, 0.2917, 0.4716], ["O", 0.9249, 0.6824, 0.8207], ["O", 0.2528, 0.3185, 0.8495], ["Sr", 0.7958, 0.1097, 0.8547], ["O", 0.3013, 0.6856, 0.642], ["Sr", 0.8296, 0.613, 0.5154], ["Sr", 0.4855, 0.5994, 0.6011], ["O", 0.4069, 0.3945, 0.2153], ["La", 0.5298, 0.1391, 0.3553], ["N", 0.6936, 0.3707, 0.3321], ["La", 0.1261, 0.0919, 0.6683], ["La", 0.1861, 0.782, 0.4435], ["La", 0.7841, 0.9338, 0.7378], ["O", 0.287, 0.3292, 0.6355], ["Sr", 0.179, 0.1167, 0.4407], ["Sr", 0.7713, 0.7551, 0.8511], ["La", 0.1936, 0.6205, 0.325], ["O", 0.2817, 0.1561, 0.7441], ["O", 0.6735, 0.8673, 0.2266], ["O", 0.3748, 0.5558, 0.3206], ["Sr", 0.8118, 0.4421, 0.6228], ["O", 0.0403, 0.3778, 0.3711], ["O", 0.9619, 0.8482, 0.7027], ["O", 0.7109, 0.7195, 0.3271], ["Sr", 0.5364, 0.8001, 0.361], ["O", 0.7275, 0.2185, 0.2303], ["Sr", 0.2076, 0.157, 0.224], ["O", 0.6036, 0.171, 0.8718], ["Sr", 0.8351, 0.2835, 0.5137], ["Sr", 0.4287, 0.5548, 0.8193], ["O", 0.9947, 0.3531, 0.5902], ["O", 0.3177, 0.5122, 0.5317], ["Sr", 0.9724, 0.3421, 0.2045], ["Sr", 0.5414, 0.626, 0.2534], ["La", 0.1061, 0.4234, 0.8841], ["Sr", 0.8578, 0.461, 0.4059], ["Sr", 0.1185, 0.7507, 0.6661], ["O", 0.6854, 0.205, 0.4356], ["O", 0.0178, 0.541, 0.4803], ["Sr", 0.8823, 0.6277, 0.292], ["Sr", 0.8611, 0.7933, 0.4018], ["N", 0.635, 0.5135, 0.6509], ["N", 0.9301, 0.0047, 0.815], ["O", 0.9957, 0.7001, 0.5912], ["Sr", 0.4222, 0.234, 0.8262], ["Sr", 0.1643, 0.609, 0.5558], ["H", 0.705, 0.8768, 0.1937], ["H", 0.4133, 0.4224, 0.182], ["H", 0.7453, 0.5971, 0.1906], ["H", 0.0135, 0.8483, 0.2248], ["H", 0.3484, 0.7326, 0.911], ["H", 0.5814, 0.1708, 0.9056], ["H", 0.5643, 0.471, 0.8996], ["H", 0.4339, 0.6582, 0.9058]]}, "structure_after_r2scan": {"lattice_angstrom": [[11.0, 0.0, 0.0], [-5.5, 9.526, 0.0], [0.0, 0.0, 27.724]], "sites_fractional": [["Mo", 0.1354, 0.6405, 0.0572], ["S", 0.7958, 0.3037, 0.0013], ["S", 0.7958, 0.3057, 0.1118], ["Mo", 0.3072, 0.9771, 0.0583], ["S", 0.9648, 0.6461, 0.0035], ["S", 0.9646, 0.6406, 0.1131], ["Mo", 0.1292, 0.1389, 0.0579], ["S", 0.7929, 0.8067, 0.0021], ["S", 0.7917, 0.8043, 0.1169], ["Mo", 0.2957, 0.4763, 0.0567], ["S", 0.9578, 0.1337, 0.0042], ["S", 0.9617, 0.1394, 0.1145], ["Mo", 0.4629, 0.807, 0.0576], ["S", 0.1313, 0.4746, 0.9999], ["S", 0.1346, 0.4773, 0.1135], ["Mo", 0.4626, 0.3023, 0.0566], ["S", 0.1321, 0.971, 0.0032], ["S", 0.1336, 0.9736, 0.1143], ["Mo", 0.6305, 0.6433, 0.0585], ["S", 0.2948, 0.3052, 0.0006], ["S", 0.296, 0.3069, 0.1118], ["Mo", 0.7889, 0.9656, 0.0597], ["S", 0.4658, 0.6413, 0.0011], ["S", 0.4619, 0.6395, 0.1146], ["Mo", 0.6223, 0.1356, 0.0576], ["S", 0.2984, 0.8084, 0.0005], ["S", 0.2979, 0.8064, 0.1145], ["Mo", 0.7965, 0.4735, 0.0567], ["S", 0.4635, 0.1401, 0.9995], ["S", 0.4644, 0.1427, 0.1159], ["Mo", 0.9546, 0.809, 0.0591], ["S", 0.629, 0.4744, 0.0011], ["S", 0.6287, 0.4705, 0.1125], ["Mo", 0.9698, 0.3115, 0.0571], ["S", 0.6297, 0.9723, 0.0012], ["S", 0.6249, 0.9726, 0.1151], ["O", 0.5887, 0.492, 0.8664], ["Sr", 0.8637, 0.29, 0.304], ["La", 0.814, 0.1059, 0.6258], ["Sr", 0.7873, 0.4349, 0.8462], ["O", 0.0179, 0.2058, 0.4804], ["O", 0.3145, 0.1905, 0.5293], ["O", 0.6287, 0.3418, 0.7656], ["La", 0.0911, 0.088, 0.8932], ["O", 0.0411, 0.2104, 0.2589], ["O", 0.5482, 0.9658, 0.7677], ["O", 0.6836, 0.7082, 0.5437], ["Sr", 0.1893, 0.4553, 0.4439], ["Sr", 0.5918, 0.328, 0.2395], ["N", 0.2401, 0.9752, 0.8568], ["O", 0.0421, 0.9, 0.255], ["Sr", 0.4357, 0.9322, 0.8451], ["Sr", 0.8666, 0.9681, 0.2891], ["N", 0.3122, 0.8662, 0.5297], ["Sr", 0.5501, 0.9886, 0.2483], ["O", 0.3583, 0.7144, 0.4279], ["Sr", 0.8389, 0.948, 0.5149], ["O", 0.9373, 0.3297, 0.8155], ["O", 0.0256, 0.5177, 0.2656], ["N", 0.369, 0.6874, 0.8844], ["N", 0.3775, 0.1818, 0.2986], ["Sr", 0.8168, 0.771, 0.6243], ["O", 0.6906, 0.043, 0.5454], ["Sr", 0.4563, 0.4125, 0.7129], ["O", 0.0246, 0.87, 0.48], ["Sr", 0.5259, 0.6303, 0.4744], ["Sr", 0.4622, 0.7476, 0.7165], ["Sr", 0.1965, 0.9504, 0.3286], ["Sr", 0.8226, 0.2977, 0.7354], ["Sr", 0.0935, 0.9187, 0.7833], ["Sr", 0.4823, 0.1122, 0.7167], ["O", 0.3753, 0.8662, 0.3142], ["O", 0.9719, 0.2064, 0.9068], ["La", 0.1654, 0.2808, 0.5555], ["O", 0.682, 0.3693, 0.5411], ["O", 0.348, 0.0344, 0.4162], ["O", 0.6336, 0.6888, 0.7694], ["Sr", 0.7937, 0.5978, 0.7359], ["N", 0.9601, 0.1637, 0.7002], ["Sr", 0.5464, 0.4787, 0.363], ["Sr", 0.474, 0.9328, 0.6044], ["O", 0.3527, 0.3651, 0.4217], ["O", 0.0256, 0.0437, 0.3668], ["O", 0.3062, 0.0134, 0.6411], ["Sr", 0.4881, 0.2736, 0.6002], ["O", 0.3036, 0.4975, 0.744], ["La", 0.0721, 0.7611, 0.8978], ["N", 0.0156, 0.0392, 0.5921], ["O", 0.9774, 0.524, 0.9017], ["O", 0.6598, 0.1944, 0.6531], ["O", 0.9613, 0.5185, 0.6964], ["O", 0.9423, 0.8565, 0.9118], ["O", 0.6977, 0.0454, 0.3301], ["N", 0.668, 0.8755, 0.6591], ["Sr", 0.5317, 0.9632, 0.4749], ["Sr", 0.1425, 0.4427, 0.671], ["Sr", 0.8626, 0.1228, 0.4053], ["O", 0.6981, 0.8795, 0.4377], ["N", 0.0471, 0.7076, 0.3677], ["Sr", 0.2005, 0.2962, 0.3318], ["O", 0.6934, 0.5489, 0.4384], ["La", 0.1665, 0.9461, 0.5553], ["Sr", 0.1102, 0.259, 0.7772], ["O", 0.7297, 0.5838, 0.2229], ["Sr", 0.5202, 0.295, 0.4719], ["O", 0.9261, 0.6856, 0.8217], ["O", 0.251, 0.3189, 0.8508], ["Sr", 0.7927, 0.1108, 0.8518], ["O", 0.3062, 0.6905, 0.6423], ["Sr", 0.8358, 0.6162, 0.5152], ["Sr", 0.4883, 0.6054, 0.6024], ["O", 0.4059, 0.3919, 0.2154], ["La", 0.533, 0.1331, 0.3577], ["N", 0.6896, 0.3721, 0.3298], ["La", 0.1363, 0.0997, 0.6697], ["La", 0.1884, 0.7847, 0.4431], ["La", 0.7954, 0.9334, 0.7367], ["O", 0.2942, 0.3364, 0.6357], ["Sr", 0.181, 0.1193, 0.4418], ["Sr", 0.7713, 0.7577, 0.8508], ["La", 0.1935, 0.62, 0.3237], ["O", 0.288, 0.1636, 0.7453], ["O", 0.6687, 0.865, 0.2278], ["O", 0.3756, 0.5564, 0.3217], ["Sr", 0.8179, 0.4442, 0.6226], ["O", 0.0407, 0.3799, 0.3705], ["O", 0.9646, 0.8523, 0.7041], ["O", 0.7121, 0.7212, 0.3269], ["Sr", 0.5374, 0.7991, 0.3619], ["O", 0.7293, 0.217, 0.2295], ["Sr", 0.2048, 0.1562, 0.2216], ["O", 0.6028, 0.1758, 0.8721], ["Sr", 0.8396, 0.2854, 0.514], ["Sr", 0.4266, 0.5559, 0.8207], ["O", 0.9981, 0.3565, 0.59], ["O", 0.3219, 0.5182, 0.5318], ["Sr", 0.9694, 0.3385, 0.2032], ["Sr", 0.5418, 0.6241, 0.2541], ["La", 0.1001, 0.4238, 0.8838], ["Sr", 0.8606, 0.4635, 0.4057], ["Sr", 0.1237, 0.7555, 0.6661], ["O", 0.6871, 0.2052, 0.4345], ["O", 0.0198, 0.5436, 0.4793], ["Sr", 0.8834, 0.6309, 0.2897], ["Sr", 0.863, 0.7947, 0.4017], ["N", 0.6421, 0.5167, 0.6513], ["N", 0.9349, 0.0086, 0.8157], ["O", 0.9983, 0.6996, 0.5916], ["Sr", 0.4208, 0.2364, 0.8281], ["Sr", 0.1661, 0.6113, 0.5566], ["H", 0.6982, 0.8762, 0.1945], ["H", 0.4125, 0.4228, 0.1824], ["H", 0.7458, 0.6021, 0.1889], ["H", 0.0224, 0.8532, 0.2242], ["H", 0.3353, 0.7281, 0.9112], ["H", 0.586, 0.1794, 0.9062], ["H", 0.5637, 0.4747, 0.9002], ["H", 0.4247, 0.6573, 0.9063]]}, "definitions": "The barrier for holes is the channel's valence edge less the insulator's, and that for electrons is the insulator's conduction edge less the channel's. By our own rule, the glass's valence edge passes over one filled level for every 20 anions, which in oxides usually puts it 0.2 to 0.7 eV under the highest, and with nitrogen can put it further. Its conduction edge passes over up to as many empty levels that are spread over fewer than ten atoms.", "notes_on_the_results": {"caveats": ["Half or more of this design's stacks partly crystallised, so its mean barriers aren't those of a wholly amorphous insulator."], "why_null": "Most of this design's stacks have no gap, so charge can cross their interfaces and pin the line-up. The mean barriers are left null, as are those of each stack with no gap."}, "run_times": ["r²SCAN and HSE06 on the channel in our DFT code, 2 runs (3 to 12 atoms): 8 to 30 s each on 16 vCPUs (AMD EPYC, Intel Xeon).", "melt, quench and vibrations of the glass with PET-MAD, 6 runs (100 atoms): 963 to 1,903 s each on 4 vCPUs (AMD EPYC, Intel Xeon).", "r²SCAN relaxation of the glass in our DFT code, 6 runs (100 atoms): 380 to 931 s each on 16 vCPUs (AMD EPYC, Intel Xeon).", "levels of the glass in our DFT code, once with HSE06 and twice with dielectric-dependent PBE0, 6 runs (100 atoms): 345 to 885 s each on 16 vCPUs (AMD EPYC, Intel Xeon).", "melt and quench of the film with PET-MAD, 16 runs (122 atoms): 843 to 2,478 s each on 4 vCPUs (AMD EPYC, Intel Xeon).", "relaxation of the sheet on the film with PET-MAD and D3, 16 runs (158 atoms): 174 to 564 s each on 4 vCPUs (AMD EPYC, Intel Xeon).", "r²SCAN+rVV10 relaxation of the stack in our DFT code, 16 runs (158 atoms): 90 to 187 s each on 16 vCPUs (AMD EPYC, Intel Xeon)."]}